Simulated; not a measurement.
{"formula": "Cs2SrEuBi2", "space_group": "P-4m2", "property": "magnetic ordering temperature, exchange couplings and magnons", "method": {"name": "r²SCAN+U (U = 5.4 eV on Eu) linear response, with a classical Monte Carlo", "program": "The DFT code and UppASD 6.0.2", "known_error": "It gave 0.5 to 2.9 times the measured one, and came within a quarter for none."}, "notes": ["The spins are turned slightly, with all the electrons free to relax, and the energy is mapped on E = −Σ J e·e over pairs of unit vectors, so a positive J favours parallel spins.", "The magnons are from linear spin-wave theory without anisotropy.", "The Curie–Weiss temperature is much rougher than an ordering temperature, and can have the wrong sign where couplings compete.", "A coupling's neighbours are the number of such pairs that an atom of its first site has, on average.", "With the same couplings, quantum spins S would have mean-field and Curie–Weiss temperatures (S + 1)/S times as large as these classical ones.", "The model leaves out the spins' dipolar energy, which matters where they order at a few kelvin.", "With a U the couplings and magnons may still be too strong. Classical spins order too low, which can hide that in the temperature.", "The values leave out spin–orbit coupling.", "The remaining notes are on the crystal's structure and ground state.", "r²SCAN can make the volume of a compound of divalent Eu 5% too small.", "r²SCAN puts europium's filled 4f states too high, so the real gap may be much wider than r²SCAN's.", "The ground state's two gaps alone don't show whether spin–orbit coupling has inverted the bands.", "With spin–orbit coupling a gap in r²SCAN+rVV10 is usually too narrow, unless the bands are inverted, so it needn't be nearer the real one than the gap without.", "r²SCAN+rVV10 can choose the wrong magnetic order, or give one to a crystal that really has none."], "caution": "Some of these results are doubtful; see the notes after them.", "values": {"neel_temperature_K": 16, "mean_field_temperature_K": 32, "curie_weiss_temperature_K": -33, "model_keeps_the_order": true, "magnon_bandwidth_meV": 2.4, "fastest_magnon_speed_km_per_s": 1.4, "slowest_magnon_speed_km_per_s": 0.27, "mean_spins_with_what_they_induce_μB": {"Eu": 7.02}, "chief_couplings": [{"pair": "Eu–Eu", "distance_Å": 5.69, "neighbours": 4, "spins": "opposed", "J_meV": -2.11}, {"pair": "Eu–Eu", "distance_Å": 8.94, "neighbours": 2, "spins": "parallel", "J_meV": 0.03}, {"pair": "Eu–Eu", "distance_Å": 11.38, "neighbours": 4, "spins": "parallel", "J_meV": -0.13}]}, "structure": {"cell": {"a": 5.688, "c": 8.94}, "sites": [["Cs", "2g", 0, 0.5, 0.3674], ["Sr", "1a", 0, 0, 0], ["Eu", "1b", 0.5, 0.5, 0], ["Bi", "2g", 0, 0.5, 0.8017]], "relaxed_in": "r²SCAN+rVV10", "starting_structure": "a calculated one from the Open Quantum Materials Database"}, "ground_state": {"method": "r²SCAN+rVV10", "program": "dft", "energy_above_hull_meV_per_atom": 1, "magnetic_order": "antiferromagnetic"}, "notes_on_the_results": {"notes": ["Europium's couplings are weak, so they can be sensitive to the PAW data, to the U, and to the orbitals on which that acts, which here are orthogonalised pseudo-atomic ones.", "In this calculation it is an insulator.", "All of one atom's couplings add up to: Eu +8.33 meV. In such a sum each counts as positive where it favours this order. The model fades them out between 7 and 14 Å, and each sum is of the faded ones, though the chief couplings are given whole. In the model, parallel spins lie 8.5 meV per spin above this order, with the structure held.", "In the model this order is stable against every small turn, so no spiral, canting or other order lies lower.", "In one direction its order has next to no stiffness, since its layers or chains are hardly coupled or since couplings cancel, and a lone layer or chain of such spins never quite orders. So the Monte Carlo's figure is only an estimate: the temperature at which the order spreads across the finite sample that was simulated, or across one of its layers. Whether and where the real crystal orders would depend on its anisotropy and on quantum fluctuations, which are left out.", "The response is on a k-mesh of 32 points, with a smearing of 0.05 eV."]}, "run_times": {"this_property": ["r²SCAN+U single point (12 atoms, 36 k-points, spin-polarised, light settings): 29 s on 4 vCPUs (Intel Xeon).", "r²SCAN+U single point with exchange couplings (12 atoms, 32 k-points, spin-polarised): 4.3 min on 16 vCPUs (Intel Xeon).", "UppASD, classical Heisenberg Monte Carlo temperature scan with the model's ground state and spin waves (2 spins and 38 couplings per cell, supercells of some thousands of spins): 91 s on 2 vCPUs (AMD EPYC).", "Together these used 74 vCPU-minutes."]}}